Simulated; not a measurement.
{"formula": "GeO2", "space_group": "P3_121", "property": "a dopant's or impurity's charge states, levels and formation energy", "of": {"defect": "Si on O's site"}, "series": ["Guests on O's site in GeO2 (P3_121)", "Si on O's site in different crystals"], "results": {"r²SCAN": {"method": {"name": "r²SCAN supercell at one k-point, searched from several starting structures in PBEsol, corrected for its size, and set against HSE06's band edges", "program": "VASP 6.6.1 for the supercells and the alignment of the band edges, and our DFT code for the host's permittivities, gap in HSE06 and competing phases, with our own scripts for the search, the relaxations and the size correction", "known_error": "As it's run here, against 16 measured levels of s and p elements on a site (12 in Si or Ge), this method was 0.09 eV off on average, or 7% of the gap (34% at worst), where guessing mid-gap is 31% off. That passed our mark. It gave no value for 2 more. The tests of the method as it's run here weren't blind: the calculation, and our rules for which values count, were refined after results on those cases had been seen, though nothing was fitted to them. Formation energies were checked only for 8 interstitial 3d metals in Si, and were 0.43 eV (16%) from measured ones on average, and mostly too low.", "formation_energies": "They are VASP's, and aren't shifted to our DFT code's, since no repeat in that code gave one. Only one of the host's elements is set by our DFT code's formation energy of the host. VASP's PAW files here are lighter, and on 247 binary compounds such files' formation energies differed from our DFT code's by 2% on average, but by up to 0.6 eV an ion in oxides."}, "values": {"stable_charges": null, "transition_levels": null, "formation_energy_with_fermi_level_at_valence_band_top_eV": null, "formation_energy_with_fermi_level_in_mid_gap_eV": null}}, "HSE06": {"method": {"name": "HSE06 supercell at one k-point, with the atoms relaxed from where r²SCAN left them after a search in PBEsol, and corrected for its size", "program": "Our DFT code, after the semilocal runs in VASP 6.6.1, with our own scripts for the search, the relaxations and the size correction", "known_error": "As it's run here, against 18 measured levels of s and p elements on a site (13 in Si or Ge), this method was 0.08 eV off on average, or 9% of the gap (36% at worst), and mostly too high, where guessing mid-gap is 32% off. That passed our mark. The tests of the method as it's run here weren't blind: the calculation, and our rules for which values count, were refined after results on those cases had been seen, though nothing was fitted to them."}, "values": {"stable_charges": null, "transition_levels": null}}, "DD-RSH-CAM": {"method": {"name": "DD-RSH-CAM supercell at one k-point, with the atoms relaxed from where r²SCAN left them after a search in PBEsol, and corrected for its size", "program": "Our DFT code, after the semilocal runs in VASP 6.6.1, with our own scripts for the search, the relaxations and the size correction", "known_error": "As it's run here, against 16 measured levels of s and p elements on a site (13 in Si or Ge), this method was 0.10 eV off on average, or 10% of the gap (42% at worst), and mostly too high, where guessing mid-gap is 31% off. That passed our mark. It gave no value for 2 more. The tests of the method as it's run here weren't blind: the calculation, and our rules for which values count, were refined after results on those cases had been seen, though nothing was fitted to them."}, "values": {"stable_charges": null, "transition_levels": null}}}, "explaining_quantities": {"about": "These are for the first supercell, and the charges that came out stable, except those whose energy is only an estimate. Each functional relaxes from the last one's structure, and stops once it's predicted to gain under 8 meV more (16 in r²SCAN, after its first step), so distances may be a few hundredths of an Å off its own minimum, or still the last one's. One k-point can split bonds that should be equal, by as much as 6% for a soft centre in a narrow gap, and so a splitting of that size doesn't show a real distortion. A guest's move off its site may be false too. Orbitals are Kohn–Sham ones at the supercell's one k-point, which misses the band edges, and count from that functional's own valence-band top with no correction for the cell's charge, so they aren't transition levels. The nearest atoms needn't all be bonded.", "host_band_edges_on_r²SCAN's_structure_with_the_mean_potentials_aligned": {"r²SCAN": {"valence_band_top_eV": 0.0, "conduction_band_bottom_eV": 4.24}, "HSE06": {"valence_band_top_eV": -0.88, "conduction_band_bottom_eV": 4.61}}, "r²SCAN": {"moments_and_shares": "within VASP's atomic spheres", "nearest_atoms_of_the_replaced_atom_Å": {"Ge": [1.76, 1.77]}, "by_charge": {"+4": {"is_settled": false, "nearest_atoms_Å": {"O": [1.62, 1.71, 1.74]}, "guest_off_its_site_Å": 1.61, "largest_move_of_a_host_atom_Å": 2.15, "the_cell's_moment_μB": 0, "highest_filled_orbital": {"eV": 0.46, "percent_on_the_guest": 1}, "lowest_empty_orbital": {"eV": 3.51, "percent_on_the_guest": 1}}, "+3": {"is_settled": false, "nearest_atoms_Å": {"O": [1.62, 1.66, 1.74]}, "guest_off_its_site_Å": 1.55, "largest_move_of_a_host_atom_Å": 1.94, "the_cell's_moment_μB": 1, "moment_on_the_guest_μB": 0.0, "highest_filled_orbital": {"eV": 1.55, "percent_on_the_guest": 0}, "lowest_empty_orbital": {"eV": 2.71, "percent_on_the_guest": 0}}, "+2": {"is_settled": false, "nearest_atoms_Å": {"O": [1.59, 1.62, 1.75]}, "guest_off_its_site_Å": 2.38, "largest_move_of_a_host_atom_Å": 1.35, "the_cell's_moment_μB": 0, "highest_filled_orbital": {"eV": 1.1, "percent_on_the_guest": 9}, "lowest_empty_orbital": {"eV": 3.9, "percent_on_the_guest": 6}}, "+1": {"is_settled": false, "nearest_atoms_Å": {"O": [1.6, 1.62, 1.76]}, "guest_off_its_site_Å": 2.44, "largest_move_of_a_host_atom_Å": 1.4, "the_cell's_moment_μB": 1, "moment_on_the_guest_μB": 0.04, "highest_filled_orbital": {"eV": 2.61, "percent_on_the_guest": 5}, "lowest_empty_orbital": {"eV": 3.81, "percent_on_the_guest": 6}}, "0": {"is_settled": false, "nearest_atoms_Å": {"O": [1.62, 1.62, 1.81]}, "guest_off_its_site_Å": 2.34, "largest_move_of_a_host_atom_Å": 1.61, "the_cell's_moment_μB": 0, "highest_filled_orbital": {"eV": 2.7, "percent_on_the_guest": 5}, "lowest_empty_orbital": {"eV": 4.55, "percent_on_the_guest": 1}}}}, "HSE06": {"moments_and_shares": "Hirshfeld's and Voronoi's, in our DFT code", "nearest_atoms_of_the_replaced_atom_Å": {"Ge": [1.74, 1.74]}, "by_charge": {"+4": {"is_settled": false, "nearest_atoms_Å": {"O": [1.6, 1.72, 1.73]}, "guest_off_its_site_Å": 1.61, "largest_move_of_a_host_atom_Å": 2.23, "the_cell's_moment_μB": 0, "highest_filled_orbital": {"eV": 0.61, "percent_on_the_guest": 16}, "lowest_empty_orbital": {"eV": 5.06, "percent_on_the_guest": 1}}, "+3": {"is_settled": false, "nearest_atoms_Å": {"O": [1.61, 1.67, 1.72]}, "guest_off_its_site_Å": 1.55, "largest_move_of_a_host_atom_Å": 1.96, "the_cell's_moment_μB": 1, "moment_on_the_guest_μB": 0.01, "highest_filled_orbital": {"eV": 1.93, "percent_on_the_guest": 1}, "lowest_empty_orbital": {"eV": 3.96, "percent_on_the_guest": 1}}, "+2": {"is_settled": false, "nearest_atoms_Å": {"O": [1.58, 1.62, 1.76]}, "guest_off_its_site_Å": 2.35, "largest_move_of_a_host_atom_Å": 1.35, "the_cell's_moment_μB": 0, "highest_filled_orbital": {"eV": 1.58, "percent_on_the_guest": 16}, "lowest_empty_orbital": {"eV": 5.2, "percent_on_the_guest": 9}}, "+1": {"is_settled": false, "nearest_atoms_Å": {"O": [1.6, 1.61, 1.77]}, "largest_move_of_a_host_atom_Å": 1.38, "the_cell's_moment_μB": 1, "moment_on_the_guest_μB": 0.07, "highest_filled_orbital": {"eV": 3.15, "percent_on_the_guest": 7}, "lowest_empty_orbital": {"eV": 5.08, "percent_on_the_guest": 7}}, "0": {"is_settled": false, "nearest_atoms_Å": {"O": [1.61, 1.61, 1.83]}, "largest_move_of_a_host_atom_Å": 1.61, "the_cell's_moment_μB": 0, "highest_filled_orbital": {"eV": 3.27, "percent_on_the_guest": 7}, "lowest_empty_orbital": {"eV": 6.07, "percent_on_the_guest": 1}}}}, "DD-RSH-CAM": {"moments_and_shares": "Hirshfeld's and Voronoi's, in our DFT code", "nearest_atoms_of_the_replaced_atom_Å": {"Ge": [1.71, 1.72]}, "by_charge": {"+4": {"is_settled": false, "nearest_atoms_Å": {"O": [1.57, 1.71, 1.72]}, "guest_off_its_site_Å": 1.61, "largest_move_of_a_host_atom_Å": 2.28, "the_cell's_moment_μB": 0, "highest_filled_orbital": {"eV": 1.15, "percent_on_the_guest": 24}, "lowest_empty_orbital": {"eV": 7.92, "percent_on_the_guest": 2}}, "+3": {"is_settled": false, "nearest_atoms_Å": {"O": [1.58, 1.65, 1.72]}, "guest_off_its_site_Å": 1.52, "largest_move_of_a_host_atom_Å": 2.03, "the_cell's_moment_μB": 1, "moment_on_the_guest_μB": 0.01, "highest_filled_orbital": {"eV": 2.51, "percent_on_the_guest": 1}, "lowest_empty_orbital": {"eV": 6.72, "percent_on_the_guest": 1}}, "+2": {"is_settled": false, "nearest_atoms_Å": {"O": [1.56, 1.6, 1.74]}, "guest_off_its_site_Å": 2.33, "largest_move_of_a_host_atom_Å": 1.35, "the_cell's_moment_μB": 0, "highest_filled_orbital": {"eV": 2.24, "percent_on_the_guest": 18}, "lowest_empty_orbital": {"eV": 7.72, "percent_on_the_guest": 9}}, "+1": {"is_settled": false, "nearest_atoms_Å": {"O": [1.57, 1.59, 1.75]}, "guest_off_its_site_Å": 2.4, "largest_move_of_a_host_atom_Å": 1.35, "the_cell's_moment_μB": 1, "moment_on_the_guest_μB": 0.07, "highest_filled_orbital": {"eV": 3.95, "percent_on_the_guest": 6}, "lowest_empty_orbital": {"eV": 7.7, "percent_on_the_guest": 7}}, "0": {"is_settled": false, "nearest_atoms_Å": {"O": [1.59, 1.6, 1.82]}, "guest_off_its_site_Å": 2.29, "largest_move_of_a_host_atom_Å": 1.6, "the_cell's_moment_μB": 0, "highest_filled_orbital": {"eV": 4.3, "percent_on_the_guest": 7}, "lowest_empty_orbital": {"eV": 8.89, "percent_on_the_guest": 2}}, "-2": {"is_settled": false, "nearest_atoms_Å": {"Ge": [2.26, 2.34, 2.51, 2.67], "O": [2.73]}, "guest_off_its_site_Å": 1.15, "largest_move_of_a_host_atom_Å": 0.68, "the_cell's_moment_μB": 0, "highest_filled_orbital": {"eV": 4.7, "percent_on_the_guest": 44}, "lowest_empty_orbital": {"eV": 9.12, "percent_on_the_guest": 2}}}}}, "structure": {"host": {"relaxed_in": "r²SCAN", "relaxed_by": "our DFT code", "cell": {"a": 4.988, "c": 5.674}, "sites": [["Ge", "3a", 0.4511, 0, "1/3"], ["O", "6c", 0.093, 0.6968, 0.4232]], "starting_structure": "a measured one from the Crystallography Open Database"}, "defect_in_r²SCAN": {"supercell_vectors_Å": [[-4.988, -8.639, 0.0], [-9.975, 0.0, 0.0], [0.0, 0.0, -11.349]], "the_16_nearest_atoms_from_the_guest_by_charge_Å": {"+4, not settled": [["O", -1.17, -1.1, 0.23], ["O", 0.73, -0.2, 1.54], ["O", 1.28, -0.38, -1.12], ["Ge", -0.14, 2.35, -0.73], ["Ge", -0.36, -1.29, 2.75], ["O", 0.8, 2.89, 0.68], ["O", -1.49, 0.08, 2.79], ["Ge", -2.52, -1.74, -0.85], ["Ge", 2.52, -1.78, -0.78], ["Ge", 1.49, 0.7, -2.77], ["O", 0.96, 2.24, -2.15], ["O", 1.33, -2.96, -0.28], ["Ge", 1.71, 0.64, 2.94], ["O", -1.62, -2.19, -2.29], ["O", -1.85, 0.76, -3.05], ["O", 3.43, -1.4, 0.66]], "+3, not settled": [["O", -1.22, -1.06, 0.2], ["O", 0.71, -0.07, 1.5], ["O", 1.23, -0.53, -1.11], ["Ge", -0.12, 2.28, -0.76], ["Ge", -0.59, -1.27, 2.65], ["O", 0.87, 2.86, 0.6], ["Ge", 1.46, 0.53, -2.75], ["O", 0.97, 2.1, -2.19], ["Ge", 2.4, -1.98, -0.7], ["Ge", -2.54, -1.78, -0.82], ["O", -1.64, 0.16, 2.81], ["O", 1.24, -3.16, -0.12], ["Ge", 1.68, 0.56, 2.96], ["O", -1.66, -2.29, -2.25], ["O", -1.91, 0.64, -3.09], ["O", 3.37, -1.53, 0.68]], "+2, not settled": [["O", -0.26, 1.1, -1.12], ["O", 1.44, -0.34, 0.66], ["O", -0.85, 0.67, 1.37], ["Ge", 0.13, -2.1, -1.15], ["Ge", 2.53, 0.99, 1.17], ["Ge", -2.67, 1.01, 1.03], ["O", 2.36, 1.93, -0.31], ["O", 1.55, -1.59, -2.12], ["O", -3.07, -0.61, 0.49], ["Ge", -0.02, 1.68, -2.8], ["Ge", 0.0, 1.37, 2.98], ["O", 1.64, 1.73, 2.51], ["O", -0.76, -2.61, 2.16], ["O", -2.78, 2.13, -0.31], ["Ge", 0.14, -3.54, 0.91], ["O", -0.53, 3.61, 0.55]], "+1, not settled": [["O", -0.26, 1.11, -1.13], ["O", 1.45, -0.26, 0.67], ["O", -0.89, 0.7, 1.35], ["Ge", -0.22, -2.06, -1.08], ["O", 1.24, -1.6, -2.12], ["Ge", 2.51, 1.09, 1.09], ["Ge", -2.71, 0.99, 0.96], ["O", 2.32, 2.0, -0.38], ["Ge", -0.02, 1.37, 2.92], ["O", -3.15, -0.61, 0.41], ["Ge", -0.15, 1.65, -2.82], ["O", 1.6, 1.83, 2.44], ["O", -2.84, 2.1, -0.38], ["Ge", 0.08, -3.45, 0.89], ["O", -0.83, -2.71, 2.29], ["O", -0.64, 3.64, 0.46]], "0, not settled": [["O", -0.23, 1.18, -1.09], ["O", 1.46, -0.18, 0.68], ["O", -0.9, 0.78, 1.36], ["Ge", -0.54, -1.96, -1.16], ["O", 1.05, -1.49, -2.13], ["Ge", 2.49, 1.19, 1.08], ["Ge", -2.7, 1.08, 0.95], ["O", 2.32, 2.13, -0.38], ["Ge", -0.04, 1.47, 2.92], ["Ge", -0.19, 1.73, -2.77], ["O", -3.21, -0.5, 0.4], ["Ge", 0.04, -3.22, 0.85], ["O", 1.58, 1.93, 2.44], ["O", -0.87, -2.59, 2.33], ["O", -2.85, 2.19, -0.38], ["O", -0.7, 3.78, 0.46]]}}}, "notes": {"on all the methods": ["Charges from +4 to −2 were calculated, in a supercell of 72 atoms whose images lie 10.0 Å apart. There, at one mean-value k-point, away from Γ, VASP relaxed 70 defect structures with PBEsol, and then, with r²SCAN, the best at each charge that the defect held. A relaxation stops, often at its first step in the second functional, once it is predicted to gain under 4 meV more in the first or 8 meV in the second (16 after its first step), and that gain is counted. One that runs out of steps may have up to 50 meV left. The size correction (after Kumagai and Oba) uses a static permittivity of 5.9 to 6.0 by axis.", "At a charge of 0, +1 and +2 it has moved so far that it is really an interstitial beside a vacancy.", "Only the nearest neighbours are listed, so longer bonds may be left out.", "Every value leaves out spin–orbit coupling, which in r²SCAN hardly changes the host's gap.", "The host was relaxed with its symmetry kept. On a coarser k-mesh that both codes took, VASP's gap with the supercell's PAW files differs from our DFT code's in HSE06 by −0.032 eV (−0.6%), and in DD-RSH-CAM by −0.039 eV (−0.5%).", "DD-RSH-CAM's share of exact exchange comes from the electronic permittivity in r²SCAN, and wasn't made self-consistent. Fitted to the screening in the random-phase approximation on r²SCAN's bands, its inverse range is 1.37 Å⁻¹.", "The search can miss a lower structure. In the quickest 59 settled defects of a random sample, twelve further random starting structures at each charge that they held lowered the least energy at some Fermi level by over 0.1 eV in 8, in r²SCAN's first supercell, and by up to 1.3 eV (26% of that gap). This record's search had no such random structures.", "To scale any error here, 0.1 eV is 1.8% of this crystal's gap in HSE06. The tests and other runs of ours that the methods' notes cite mostly used earlier builds of the programs."], "on r²SCAN": ["The band edges are HSE06's, by our DFT code, 5.5 eV apart, with the top placed by VASP. Aligned by the mean electrostatic potential, HSE06's valence-band top lies 0.88 eV below r²SCAN's, and its conduction-band bottom 0.37 eV above r²SCAN's, whose gap is 4.24 eV with the supercell's settings. Unless it is said below, a deep level stays put while those edges move, so its depth changes by that edge's shift.", "The defect's levels aren't settled, since at a charge of −2 a rearrangement reached the far half of the cell. Started from the same rearrangement, the perfect supercell gains nothing that matters in PBEsol, so the rearrangement is the defect's own, and reaches too far for this cell.", "The study goes on without counting those runs of the defect, so none of the numbers below is settled.", "At a charge of 0, it has 3 O at 1.62 to 1.81 Å, where O had 2 Ge at 1.75 Å (of which 2 Ge are now 2.34 to 3.33 Å away), and lies 2.3 Å off the site, and one Ge atom has moved 1.6 Å off its site. At a charge of +1, with one unpaired electron and 45% of the atoms' spin on one Ge, it has 3 O at 1.60 to 1.76 Å, where O had 2 Ge at 1.75 Å (of which 2 Ge are now 2.33 to 3.56 Å away), and lies 2.4 Å off the site, and one Ge atom has moved 1.4 Å towards the defect's site. At a charge of +2, it has 3 O at 1.59 to 1.75 Å, where O had 2 Ge at 1.75 Å (of which 2 Ge are now 2.40 to 3.65 Å away), and lies 2.4 Å off the site, and one Ge atom has moved 1.4 Å towards the defect's site. At a charge of +4, it has 3 O at 1.62 to 1.74 Å, where O had 2 Ge at 1.75 Å (of which 2 Ge are now 2.47 to 3.06 Å away), and lies 1.6 Å off the site, and one Ge atom has moved 2.2 Å away from the defect's site.", "Where the energy is below zero, the defect would form until it had moved the Fermi level.", "At a charge of +3 the defect can capture an electron from the conduction-band bottom, which frees 3.08 eV. Its luminescence isn't settled, since its levels aren't, so these numbers are only for information. The atoms then rearrange, by 18.6 amu^½ Å in mass-weighted distance, and give 0.59 eV to phonons, so the emission peaks at 2.49 eV. Of that relaxation, 0.07 eV is the correction for the cell's size, mostly for the ions' polarisation beyond it. The motion and its forces are only those within the cell. An atom moves by 1.5 Å or more, even to the nearest copy of the final structure. By the forces that set off that motion, the phonons' mean energy is 74 meV, and so the Huang–Rhys factor is 8.0. That makes the band 0.49 eV wide at half its height in the cold, and 0.52 eV at 300 K. The two states' parabolas cross 2.6 eV up, which is the classical barrier to capture without light. Any error in HSE06's gap passes into these energies.", "At a charge of −2 at least one starting structure didn't settle, or moved atoms too far out for this cell, and is left out. The search stops at a charge of +4, though the defect may have more electrons to lose. So a level may be missing, and the formation energy too high where the Fermi level is low. Runs beyond it were made, but some didn't settle or moved atoms too far out for this cell.", "These further numbers aren't settled. Another state at a charge of −2 isn't counted, since a rearrangement reached the far half of the cell. If it is counted, then by r²SCAN's own states, at +4, +3, +2, +1, 0, −1 and −2, (0/−2) lies 0.48 eV below the conduction-band bottom.", "The chemical potentials rest on energies at 0 K in r²SCAN, by our DFT code, of the elements, the host and any competing phases, each relaxed within its symmetry and searched for lower magnetic states in small cells. Those phases were picked from lists of known and predicted crystals by earlier calculations and learned potentials' estimates, so one may have been missed. Unmeasured cells that seem to be only the host with a little of the guest weren't counted."], "on HSE06": ["The defect's levels aren't settled, since at a charge of −2 a rearrangement reached the far half of the cell. Started from the same rearrangement, the perfect supercell gains nothing that matters in PBEsol, so the rearrangement is the defect's own, and reaches too far for this cell. The study goes on without counting those runs of the defect, so none of the numbers below is settled.", "Our DFT code then relaxed the perfect cell and eight of the defect's structures in HSE06, on the same lattice. The perfect cell's atoms moved by up to 0.06 Å, which gained 0.86 eV, and the defect's structures were given the same moves beforehand. The valence-band top and the gap of 5.58 eV are HSE06's by our DFT code for the crystal's own cell, whose atoms were relaxed likewise, but on a k-mesh and with its symmetry kept. That widened the gap by 0.10 eV.", "At each structure's end our DFT code searched for a lower electronic state, with the net spin free. The atoms were held in that search, so it can miss a state that is lower only once they have moved. For the states that count it found none more than 0.03 eV lower.", "At a charge of 0, it has 3 O at 1.61 to 1.83 Å, where O had 2 Ge at 1.72 Å (of which 2 Ge are now 2.33 to 3.34 Å away), and lies 2.3 Å off the site, and one Ge atom has moved 1.6 Å towards the defect's site. At a charge of +1, with one unpaired electron and 49% of the atoms' spin on one Ge, it has 3 O at 1.60 to 1.77 Å, where O had 2 Ge at 1.72 Å (of which 2 Ge are now 2.32 to 3.59 Å away), and lies 2.4 Å off the site, and one Ge atom has moved 1.4 Å towards the defect's site. At a charge of +2, it has 3 O at 1.58 to 1.76 Å, where O had 2 Ge at 1.72 Å (of which 2 Ge are now 2.39 to 3.66 Å away), and lies 2.3 Å off the site, and one Ge atom has moved 1.3 Å towards the defect's site. At a charge of +4, it has 3 O at 1.60 to 1.73 Å, where O had 2 Ge at 1.72 Å (of which 2 Ge are now 2.46 to 3.15 Å away), and lies 1.6 Å off the site, and one Ge atom has moved 2.2 Å away from the defect's site.", "The defect's own relaxation in HSE06 gained 0.24 eV at +4, 0.17 eV at +3, 0.18 eV at +2, 0.17 eV at +1, 0.16 eV at 0, 0.17 eV at −1 and 0.08 eV at −2.", "At a charge of +3 the defect can capture an electron from the conduction-band bottom, which frees 3.17 eV. Its luminescence isn't settled, since its levels aren't, so these numbers are only for information. The atoms then rearrange, by 18.5 amu^½ Å in mass-weighted distance, and give 0.67 eV to phonons, so the emission peaks at 2.50 eV. Of that relaxation, 0.04 eV is the correction for the cell's size, mostly for the ions' polarisation beyond it. The motion and its forces are only those within the cell. An atom moves by 1.5 Å or more, even to the nearest copy of the final structure. By the forces that set off that motion, the phonons' mean energy is 84 meV, and so the Huang–Rhys factor is 8.0. That makes the band 0.56 eV wide at half its height in the cold, and 0.58 eV at 300 K. The two states' parabolas cross 2.3 eV up, which is the classical barrier to capture without light. Any error in HSE06's gap passes into these energies.", "At a charge of −2 at least one starting structure didn't settle, or moved atoms too far out for this cell, and is left out. The search stops at a charge of +4, though the defect may have more electrons to lose. So a level may be missing where the Fermi level is low. Runs beyond it were made, but some didn't settle or moved atoms too far out for this cell.", "These further numbers aren't settled. Another state at a charge of −2 isn't counted, since a rearrangement reached the far half of the cell before the hybrid's own relaxation. If it is counted, then by HSE06's own states, at +4, +3, +2, +1, 0, −1 and −2, (0/−2) lies 0.39 eV below the conduction-band bottom."], "on DD-RSH-CAM": ["The defect's levels aren't settled, since at a charge of −2 a rearrangement reached the far half of the cell. Started from the same rearrangement, the perfect supercell gains nothing that matters in PBEsol, so the rearrangement is the defect's own, and reaches too far for this cell. The study goes on without counting those runs of the defect, so none of the numbers below is settled.", "Our DFT code then relaxed the perfect cell and eight of the defect's structures in DD-RSH-CAM, on the same lattice. The perfect cell's atoms moved by up to 0.12 Å, which gained 3.44 eV, and the defect's structures were given the same moves beforehand. The valence-band top and the gap of 8.38 eV are DD-RSH-CAM's by our DFT code for the crystal's own cell, whose atoms were relaxed likewise, but on a k-mesh and with its symmetry kept. That widened the gap by 0.43 eV. DD-RSH-CAM's share of exact exchange falls from 100% at short range to 34% at long range, which is the inverse of the crystal's electronic permittivity, and is half way between at 0.3 Å.", "At each structure's end our DFT code searched for a lower electronic state, with the net spin free. The atoms were held in that search, so it can miss a state that is lower only once they have moved. For the states that count it found none more than 0.03 eV lower.", "It takes more than one electron at once (negative U), and there the charge −1 lies 0.76 eV higher.", "That puts (+4/+3) 3.39 eV, (+3/+2) 3.08 eV, (+2/+1) 2.22 eV and (+1/0) 1.61 eV below HSE06's conduction-band bottom.", "At a charge of −2, it has 4 Ge at 2.26 to 2.67 Å and 1 O at 2.73 Å, where O had 2 Ge at 1.70 Å, and lies 1.1 Å off the site. At a charge of 0, it has 3 O at 1.59 to 1.82 Å, where O had 2 Ge at 1.70 Å (of which 2 Ge are now 2.33 to 3.37 Å away), and lies 2.3 Å off the site, and one Ge atom has moved 1.6 Å towards the defect's site. At a charge of +1, with one unpaired electron and 53% of the atoms' spin on one Ge, it has 3 O at 1.57 to 1.75 Å, where O had 2 Ge at 1.70 Å (of which 2 Ge are now 2.31 to 3.63 Å away), and lies 2.4 Å off the site, and one Ge atom has moved 1.4 Å towards the defect's site. At a charge of +2, it has 3 O at 1.56 to 1.74 Å, where O had 2 Ge at 1.70 Å (of which 2 Ge are now 2.40 to 3.67 Å away), and lies 2.3 Å off the site, and one Ge atom has moved 1.4 Å towards the defect's site.", "The defect's own relaxation in DD-RSH-CAM gained 0.87 eV at +4, 0.69 eV at +3, 0.74 eV at +2, 0.70 eV at +1, 0.63 eV at 0, 0.53 eV at −1 and 0.28 eV at −2.", "Its luminescence isn't settled, since its levels aren't, so these numbers are only for information. The atoms then rearrange, by 19.5 amu^½ Å in mass-weighted distance, and give 3.03 eV to phonons, so the emission peaks at 1.21 eV. Of that relaxation, 1.04 eV is the correction for the cell's size, mostly for the ions' polarisation beyond it. The motion and its forces are only those within the cell. An atom moves by 1.5 Å or more, even to the nearest copy of the final structure. By the forces that set off that motion, the phonons' mean energy is 48 meV, and so the Huang–Rhys factor is 63. That makes the band 0.90 eV wide at half its height in the cold, and 1.05 eV at 300 K. The two states' parabolas cross 0.12 eV up, which is the classical barrier to capture without light. Any error in DD-RSH-CAM's gap passes into these energies.", "At a charge of −2 at least one starting structure didn't settle, or moved atoms too far out for this cell, and is left out. The search stops at a charge of +4, though the defect may have more electrons to lose. So a level may be missing where the Fermi level is low. Runs beyond it were made, but some didn't settle or moved atoms too far out for this cell.", "These further numbers aren't settled. Another state at a charge of −2 isn't counted, since a rearrangement reached the far half of the cell before the hybrid's own relaxation. If it is counted, then by DD-RSH-CAM's own states, at +4, +3, +2, +1, 0, −1 and −2, (0/−2) lies 1.24 eV below the conduction-band bottom."]}, "run_times": ["HSE06 single point, with a search for lower states, in our DFT code, 2 runs (72 atoms): 173 to 205 s each on 8 vCPUs (AMD EPYC, Intel Xeon).", "HSE06 relaxation, with a search for lower states, in our DFT code, 10 runs (72 atoms): 194 to 2,585 s each on 8 vCPUs (AMD EPYC, Intel Xeon).", "HSE06 band edges of the host in our DFT code (9 atoms): 13 s on 16 vCPUs (AMD EPYC).", "HSE06 relaxation of the host's own cell in our DFT code (9 atoms): 27 s on 8 vCPUs (AMD EPYC).", "HSE06 band edges of the host in our DFT code (9 atoms): 71 s on 8 vCPUs (Intel Xeon).", "DD-RSH-CAM single point, with a search for lower states, in our DFT code, 2 runs (72 atoms): 363 to 566 s each on 8 vCPUs (AMD EPYC).", "DD-RSH-CAM relaxation, with a search for lower states, in our DFT code, 11 runs (72 atoms): 320 to 4,129 s each on 8 vCPUs (AMD EPYC, Intel Xeon).", "DD-RSH-CAM band edges of the host in our DFT code (9 atoms): 24 s on 16 vCPUs (AMD EPYC).", "DD-RSH-CAM relaxation of the host's own cell in our DFT code (9 atoms): 123 s on 8 vCPUs (Intel Xeon).", "DD-RSH-CAM band edges of the host in our DFT code (9 atoms): 52 s on 8 vCPUs (Intel Xeon)."]}